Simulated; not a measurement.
{"formula": "AgGaO2", "space_group": "R-3m", "property": "relaxed structure and ground state", "method": {"name": "HSEsol", "program": "dft", "in_general": "The crystal is relaxed with density functional theory in a plane-wave PAW code, using HSEsol, a hybrid of PBEsol with a quarter of exact exchange at short range, with spin. DFT starts from a learned potential's guess (PET-MAD or PET-OMat) where that lies near the starting structure, and from the starting structure too where the guess goes far. A few collinear magnetic orders are tried wherever a moment survives, and the relaxation keeps the starting symmetry unless such an order lowers it. All this is at 0 K, for perfectly ordered crystals, without zero-point energy, spin–orbit coupling, a Hubbard U or long-range dispersion forces. Here r²SCAN relaxes each crystal first and searches its magnetic orders. HSEsol then relaxes it again on a coarser k-mesh, and its energy is corrected to the usual mesh by the change that r²SCAN shows between the two. In HSE06, where we tested it, that leaves an error of about 2 meV per atom in an insulator, and up to 20 in a metal. Where both functionals give a crystal no moments and a gap of over 0.15 eV, and r²SCAN shows that the coarser mesh displaces its structure, that is corrected in the same way.", "caveats": ["HSEsol keeps HSE06's screening length, which HSE06's authors chose partly by its agreement with 13 solids' measured band gaps, and this crystal may have been among them."]}, "structure": {"cell": {"a": 2.965, "c": 18.383}, "sites": [["Ag", "3a", 0, 0, 0], ["Ga", "3b", 0, 0, 0.5], ["O", "6c", 0, 0, 0.1126]], "relaxed_in": "HSEsol", "starting_structure": "a calculated one from the Open Quantum Materials Database", "before_relaxation": {"space_group": "R-3m", "cell": {"a": 2.991, "c": 18.741}, "sites": [["Ag", "3a", 0, 0, 0], ["Ga", "3b", 0, 0, 0.5], ["O", "6c", 0, 0, 0.1125]]}}, "values": {"volume_Å3_per_atom": 11.66, "density_g_per_cm3": 7.46, "formation_energy_eV_per_atom": -1.354, "band_gap_eV": 2.08, "least_direct_gap_eV": 3.59, "magnetic_order": "none"}, "notes_on_the_results": {"notes": ["Relaxed AgGaO₂: space group R-3m, 4 atoms in the primitive cell, 11.66 Å³ per atom, 7.46 g/cm³", "Neighbours: Ag has 2 O at 2.07 Å (180° apart) and 6 Ag at 2.97 Å. Ga has 6 O at 1.98 Å [GaO₆ octahedron, angles 83 to 97°]. O has 3 Ga at 1.98 Å and 1 Ag at 2.07 Å. The shortest Ga–Ga distance is 2.97 Å and Ag–Ga 3.51 Å.", "Formation energy: −1.354 eV per atom, from fcc Ag (space group Fm-3m), α-Ga (space group Cmce) and O₂ molecules.", "Magnetism: no moments. No lower state with moments came from a search in r²SCAN.", "r²SCAN had relaxed the crystal to 11.97 Å³ per atom.", "Band gap (HSEsol): 2.08 eV, indirect, from the zone-boundary point k = (0, 0.5, 1) to Γ. The least direct gap is 3.59 eV, at Γ. On this structure r²SCAN's gap is 1.21 eV, and its least direct gap is 2.53 eV. Here k is in the reciprocal axes of the conventional cell."]}, "run_times": {"this_calculation": ["r²SCAN single point, 7 runs: from 3 s (4 atoms, 200 k-points, light settings) to 7 s (4 atoms, 800 k-points) on 4 vCPUs, summing to 34 s.", "r²SCAN relaxation (4 atoms, 256 k-points, 6 steps): 5 s on 4 vCPUs (Intel Xeon 6975P-C).", "HSEsol relaxation (4 atoms, 100 k-points, 5 steps): 19 s on 16 vCPUs (AMD EPYC).", "r²SCAN single point with band energies, 2 runs (4 atoms, 256 k-points): 5 s (bands at 21 k-points) and 8 s (bands at 150 k-points) on 4 vCPUs (Intel Xeon).", "HSEsol single point (4 atoms, 432 k-points): 8 s on 16 vCPUs (AMD EPYC).", "Together these used 11 vCPU-minutes."]}}